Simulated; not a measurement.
{"formula": "Sr3Ca3Zn4", "space_group": "Amm2", "property": "orbital make-up of the electronic states", "method": {"name": "r²SCAN, with Löwdin's projections of the states", "program": "our DFT code", "known_error": "In our tests on 61 crystals, our DFT code and VASP agreed within 0.05 eV on a centre and 1 point on a share nine times in ten, but another choice of orbitals often changes a share by 10 to 60% of itself, and typically moves a centre by 0.1 eV, or by 0.3 for an early metal's d and 0.7 for a metal's p."}, "notes": ["Our DFT code projects the states on free atoms' orbitals, made orthogonal by Löwdin's method, and our own script averages over energy, so counts and shares are approximate.", "A shell's centre is the mean energy of the middle 80% of its filled states, over all its element's atoms, and its marks are the means around their 10% and 90% points. Its count includes its share of the bonds, so a formally empty shell has one too.", "In our tests against measurement (in arXiv:1505.05245 and arXiv:2007.11150), r²SCAN put the d states of Zn and Cd 1.6 to 3.2 eV too high.", "Energies are from the Fermi level, and states are counted down to −17 eV. A shell may have gaps between its marks, so its centre is a mean and needn't be a level. Weight in a distant band can pull a mark far out, and the centre too.", "Densities of states are of both spins, and are converged to about 5%, except beside narrow peaks and in dips. Those at the Fermi level are averaged over about 0.1 eV, so beside a steep edge they take in its tail.", "The empty d shells of Sr and Ca are projected on for the shares, and not for the counts.", "The d shells of Sr and Ca are wide enough to take in part of the neighbours' states, so their weight at the Fermi level can be too high."], "caution": "Some of these results are doubtful; see the notes after them.", "values": {"filled_shells": {"Zn 3d": {"electrons_per_atom": 10.0, "centre_eV": -7.33, "lower_mark_eV": -7.6, "upper_mark_eV": -7.1}}, "states_at_the_fermi_level_per_eV_per_atom": 0.89, "mean_states_per_eV_per_atom_in_ranges_from_the_fermi_level": {"−1.5 to 0 eV": 0.56, "−0.3 to 0 eV": 0.71, "0 to 0.3 eV": 1.05, "0 to 1.5 eV": 0.9}, "shares_at_the_fermi_level_percent": {"Sr 4d": 36, "Ca 3d": 24, "the rest": 40}, "states_at_the_fermi_level_per_eV_per_atom_of_its_element": {"Sr 4d": 1.05, "Ca 3d": 0.71, "Zn 3d": 0.005}}, "structure": {"cell": {"a": 4.744, "b": 11.632, "c": 11.622}, "sites": [["Sr", "2a", 0, 0, 0], ["Sr", "4d", 0, 0.1735, 0.3313], ["Ca", "2a", 0, 0, 0.6573], ["Ca", "4e", 0.5, 0.2459, 0.5825], ["Zn", "2b", 0.5, 0, 0.2183], ["Zn", "2b", 0.5, 0, 0.4503], ["Zn", "4e", 0.5, 0.1106, 0.8238]], "relaxed_in": "r²SCAN", "starting_structure": "a calculated one from the Alexandria database"}, "ground_state": {"method": "r²SCAN", "program": "our DFT code", "energy_above_hull_meV_per_atom": 39, "magnetic_order": "none"}, "notes_on_the_results": {"notes": ["Within 1.5 eV of the Fermi level the density of states, per eV and atom and averaged over about 0.1 eV, is highest (1.37) at +0.55 eV. It stays above half of that from −0.18 to +0.88 eV. Within 1.5 eV of the Fermi level it is lowest (0.23) at −1.40 eV.", "The rest of the states lies in shells that aren't named, such as most elements' outer s, or in no orbital, as between the atoms. At the Fermi level it is so large that the named shells are a poor description. Most metals' empty p shells aren't projected on, so their neighbours' counts and shares take in part of that weight."]}, "run_times": {"this_property": ["Our DFT code, r²SCAN single point with density of states, 2 runs (10 atoms, 200 k-points, 896-point k-mesh for the density of states): 52 to 54 s each on 16 vCPUs (AMD EPYC).", "Of these, the runs added for the analysis of the shells (methods run: r²SCAN) used 14 vCPU-minutes.", "Of these, the runs added for the analysis of the Fermi level (methods run: r²SCAN) used 14 vCPU-minutes.", "A calculation may also rest on runs that weren't added for it."]}}